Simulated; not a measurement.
{"formula": "Bi4Ta2O11", "space_group": "P-1", "property": "Seebeck coefficient against doping and temperature", "of": {"carriers": "holes"}, "method": {"name": "Boltzmann equation at a constant relaxation time, on HSE06's bands with spin–orbit coupling, as our own script fitted them to its levels and r²SCAN's", "program": "The DFT code and BoltzTraP2 26.3.1", "known_error": "In our only tests with gaps over 1 eV in r²SCAN, on three oxides and TiCoSb, whose gaps reach 2.2 eV, it fell short of all 14 measured coefficients, typically by a third. Our checks add no k-points between the lines that a note describes, so a value can occasionally be off by several times what they show, above all where many bands cross near an edge, as in a supercell."}, "notes": ["Each mass is that of one parabolic band with as many holes and the same conductivity or Seebeck coefficient.", "The values without an axis are for grains of all orientations side by side. In so low a symmetry the axes are the conductivity's principal ones, which are found anew at each doping and temperature.", "While one sign of carrier conducts, the coefficient depends on how the relaxation time changes with energy, and not on its length. The second set of values has scattering in proportion to the density of states, which in doped crystals missed measurements by more, nearly always falling short, and sometimes had the wrong sign.", "The highest power factor is sought among the dopings of 10¹⁷ to 10²¹ per cm³ that give the coefficient the carriers' own sign, and leave the Fermi level within 0.5 eV of the gap.", "Doping only moves the Fermi level in the static crystal's bands, which is crude at 10²¹ per cm³. Phonon drag and polarons are left out, and whether the crystal can be so doped or so heated isn't calculated.", "The remaining notes are on the crystal's structure and ground state.", "With spin–orbit coupling a gap in r²SCAN is usually too narrow, so it needn't be nearer the real one than the gap without."], "caution": "The crystal's structure or ground state is in some doubt; see the notes after the results.", "values": {"net_doping_per_cm3": [1e+18, 1e+19, 1e+20, 1e+21], "seebeck_coefficient_microvolt_per_K": {"300 K": [710, 512, 313, 112], "600 K": [757, 558, 360, 160], "900 K": [785, 587, 388, 189]}, "seebeck_coefficient_with_scattering_by_density_of_states_microvolt_per_K": {"300 K": [710, 512, 314, 117], "600 K": [752, 554, 355, 152], "900 K": [779, 581, 382, 182]}, "seebeck_coefficient_by_axis_microvolt_per_K": {"best conducting": {"300 K": [715, 516, 318, 118], "600 K": [760, 561, 362, 161], "900 K": [781, 582, 384, 182]}, "second": {"300 K": [696, 497, 299, 103], "600 K": [750, 552, 353, 156], "900 K": [789, 590, 392, 196]}, "third": {"300 K": [708, 510, 309, 90], "600 K": [752, 553, 355, 159], "900 K": [805, 607, 409, 219]}}, "conductivity_over_relaxation_time_1e18_per_ohm_m_s": {"300 K": [0.0057, 0.057, 0.56, 5.0], "600 K": [0.0044, 0.044, 0.44, 4.0], "900 K": [0.0036, 0.036, 0.35, 3.2]}, "conductivity_over_relaxation_time_by_axis_1e18_per_ohm_m_s": {"best conducting": {"300 K": [0.012, 0.12, 1.1, 10], "600 K": [0.0093, 0.093, 0.92, 8.5], "900 K": [0.0075, 0.075, 0.74, 6.8]}, "second": {"300 K": [0.0034, 0.034, 0.33, 2.7], "600 K": [0.0024, 0.024, 0.24, 2.1], "900 K": [0.0019, 0.019, 0.19, 1.7]}, "third": {"300 K": [0.0021, 0.021, 0.21, 1.7], "600 K": [0.0015, 0.015, 0.15, 1.3], "900 K": [0.0013, 0.013, 0.13, 1.2]}}, "fermi_level_below_the_valence_band_top_eV": {"300 K": [-0.16, -0.1, -0.04, 0.04], "600 K": [-0.37, -0.25, -0.13, 0.01], "900 K": [-0.59, -0.41, -0.23, -0.03]}, "conductivity_mass_in_electron_masses": {"300 K": [5.0, 5.0, 5.0, 5.7], "600 K": [6.4, 6.4, 6.4, 7.1], "900 K": [7.9, 7.9, 8.0, 8.7]}, "seebeck_mass_in_electron_masses": {"300 K": [5.4, 5.3, 5.2, 4.2], "600 K": [3.9, 3.8, 3.8, 3.3], "900 K": [3.2, 3.2, 3.2, 2.9]}, "highest_power_factor_over_relaxation_time_1e10_W_per_m_K2_s": {"300 K": 8.0, "600 K": 10, "900 K": 12}, "doping_at_that_power_factor_per_cm3": {"300 K": 4e+20, "600 K": 7e+20, "900 K": 1e+21}, "seebeck_coefficient_at_that_power_factor_microvolt_per_K": {"300 K": 186, "600 K": 190, "900 K": 192}, "gap_of_these_bands_eV": 3.65}, "structure": {"cell": {"a": 6.613, "b": 7.668, "c": 9.942, "alpha": 79.01, "beta": 89.57, "gamma": 89.87}, "sites": [["Bi", "2i", 0.0679, 0.0488, 0.3169], ["Bi", "2i", 0.1096, 0.5459, 0.3317], ["Bi", "2i", 0.2491, 0.8732, 0.023], ["Bi", "2i", 0.2644, 0.3749, 0.0196], ["Ta", "2i", 0.4105, 0.2024, 0.6906], ["Ta", "2i", 0.4155, 0.703, 0.6865], ["O", "2i", 0.0408, 0.0875, 0.1049], ["O", "2i", 0.0947, 0.6131, 0.118], ["O", "2i", 0.1316, 0.2576, 0.651], ["O", "2i", 0.1315, 0.6565, 0.673], ["O", "2i", 0.2832, 0.2691, 0.2623], ["O", "2i", 0.2862, 0.8542, 0.2629], ["O", "2i", 0.3428, 0.9464, 0.713], ["O", "2i", 0.3884, 0.1754, 0.8947], ["O", "2i", 0.4123, 0.6335, 0.9014], ["O", "2i", 0.4821, 0.4537, 0.685], ["O", "2i", 0.4941, 0.7823, 0.4998]], "relaxed_in": "r²SCAN", "starting_structure": "a calculated one from the Materials Project"}, "ground_state": {"method": "r²SCAN", "program": "dft", "energy_above_hull_meV_per_atom": 0, "magnetic_order": "none"}, "notes_on_the_results": {"notes": ["The bands are r²SCAN's, corrected by a fit to HSE06's own levels at 36 k-points. Near the edges the fit misses a point that is left out of it by about 5 meV, on average.", "The bands have a gap of 3.65 eV, against a gap of 2.91 eV in r²SCAN with spin–orbit coupling.", "Within 0.3 eV of their top, the valence bands have maxima at Γ (one valley), at the zone-boundary point k = (0, 0, 0.5) (one valley, 0.11 eV lower), at a point near k = (−0.2, 0.02, 0.47) (2 valleys, 0.23 eV lower) and at Γ (one valley, 0.26 eV lower). Here k is in the reciprocal axes of the conventional cell. Valleys with a barrier of under 15 meV between them count as one. Where two bands cross, the interpolation can make the crossing look like a valley.", "The sums count the calculated bands' states within 1.2 eV of the band edges, with BoltzTraP2's limit on the Fermi function's argument (fd._FD_XMAX) set to 60. For the second set, our script finds the mean squared velocity at each energy in bins of 0.005 meV, on up to eight randomly shifted k-meshes.", "BoltzTraP2 interpolated the bands from 609 k-points that symmetry leaves distinct, and misses further points near the edges by about 1 meV. The crystal's lattice planes lie up to 9.8 Å apart, so each k-point near a band edge was put on a line of 12 across the zone, at right angles to those planes. As a check, the sums were repeated with lines of half as many, and with a Fourier series that is smoother from one line to the next, each time with other random shifts. That changes the given tables of Seebeck coefficients and conductivities by 1% or less, with a coefficient's size taken as at least 86 μV/K and at most 500.", "The remaining notes are on the crystal's structure and ground state.", "The ground state's band edges weren't searched for again with spin–orbit coupling, so its gap with that may be too wide.", "Without spin–orbit coupling, a wide gap in r²SCAN of an oxide of Bi is typically within about 10% of the measured edge of absorption."]}, "run_times": {"this_property": ["r²SCAN+SOC single point with band energies, 17 runs (34 atoms, 18 k-points): from 35 s (bands at 6 k-points) to 2.7 min (bands at 46 k-points) on 16 vCPUs, summing to 26 min.", "Gaussian-process model of a hybrid's correction to the bands, 3 runs: 2 s each on 4 vCPUs (AMD EPYC), summing to 6 s.", "HSE06+SOC single point with band energies, 5 runs (34 atoms, 8 k-points, bands at 6 k-points, light settings): 3.2 to 3.5 min each on 32 vCPUs (AMD EPYC), summing to 17 min.", "BoltzTraP2, band interpolation and Boltzmann transport, 3 runs (34 atoms, 18 bands): from 23 s to 27 s (both of those: 609 irreducible k-points) on 4 vCPUs (AMD EPYC), summing to 75 s.", "BoltzTraP2, band interpolation and search for valleys (34 atoms, 18 bands, 203 irreducible k-points): 4 s on 4 vCPUs (AMD EPYC).", "Together these used 16 vCPU-hours."]}}